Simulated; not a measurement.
{"formula": "Y5As4Te", "space_group": "C2/m", "property": "electric field gradients and quadrupole couplings", "method": {"name": "r²SCAN+rVV10", "program": "our DFT code", "known_error": "In our tests on 74 crystals, 83 quadrupole couplings of various elements lay typically 10% from the measured ones, and within 25% four times in five, though small ones can be far off."}, "notes": ["The gradients are for atoms at rest. Vzz is the tensor's principal value of largest size. A coupling is the size of eQVzz/h, for the isotope's tabulated quadrupole moment Q (Stone, IAEA, INDC(NDS)-0833, 2021). A site's number counts its element's sites in the structure's order.", "Spin–orbit coupling is left out, which can move the gradients at and beside Te. In our tests it moved some heavy elements' by next to nothing, and Bi's in Bi₂Se₃ by over half."], "caution": "Some of these results are doubtful; see the notes after them.", "values": {"sites": {"Y1": {"Vzz_1e21_V_per_m2": 0.57, "asymmetry": 0.24}, "Y2": {"Vzz_1e21_V_per_m2": 1.6, "asymmetry": 0.02}, "Y3": {"Vzz_1e21_V_per_m2": -1.81, "asymmetry": 0.38}, "As1": {"Vzz_1e21_V_per_m2": 1.64, "asymmetry": 0.36, "Vzz_axis": "towards a neighbouring Y", "isotope": "75As", "quadrupole_coupling_size_MHz": 12.4, "highest_NQR_line_MHz": 6.32}, "As2": {"Vzz_1e21_V_per_m2": -1.15, "asymmetry": 0.36, "Vzz_axis": "towards a neighbouring Y", "isotope": "75As", "quadrupole_coupling_size_MHz": 8.64, "highest_NQR_line_MHz": 4.41}, "Te": {"Vzz_1e21_V_per_m2": -2.07, "asymmetry": 0.8}}}, "structure": {"cell": {"a": 13.782, "b": 4.142, "c": 10.188, "beta": 119.62}, "sites": [["Y", "2a", 0, 0, 0], ["Y", "4i", 0.2064, 0, 0.8146], ["Y", "4i", 0.3908, 0, 0.6106], ["As", "4i", 0.2038, 0, 0.2976], ["As", "4i", 0.4032, 0, 0.1037], ["Te", "2c", 0, 0, 0.5]], "relaxed_in": "r²SCAN+rVV10", "starting_structure": "a guess, made by putting other elements into another crystal's structure, and relaxing or resizing it with learned potentials"}, "ground_state": {"method": "r²SCAN+rVV10", "program": "our DFT code", "energy_above_hull_meV_per_atom": 3, "magnetic_order": "none"}, "notes_on_the_results": {"notes": ["By Löwdin's projections, As1's p orbital along the axis of Vzz holds 1.36 electrons, and the two across it 1.37 each on average; As2's p orbital along the axis of Vzz holds 1.37 electrons, and the two across it 1.36 each on average. These counts move charge from anions to cations, so they compare only between sites with like neighbours, and to about 0.03 electron. In our tests an imbalance of under 0.2 electron followed the gradient poorly.", "At Y1, Y2, Y3 and Te, a coarser mesh of k-points may change the gradient by up to a quarter, or by 0.04 × 10²¹ V/m² where it is small.", "The remaining notes are on the crystal's structure and ground state.", "An estimate puts this formula's other structure higher. It rests on a stored DFT result in VASP's r²SCAN, shifted by a fit to the scale of our DFT code's r²SCAN+rVV10. Only the shift depends on a structure that a learned potential relaxed."]}, "run_times": {"this_property": ["Our DFT code, r²SCAN+rVV10 single point with electric field gradients, 2 runs (10 atoms): 23 s (735 k-points) and 39 s (1,701 k-points) on 16 vCPUs (AMD EPYC).", "Our DFT code, r²SCAN+rVV10 single point (10 atoms, 400 k-points): 23 s on 16 vCPUs (AMD EPYC).", "Together these used 23 vCPU-minutes."]}}